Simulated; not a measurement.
{"formula": "NbMnRuAl", "space_group": "F-43m", "property": "altermagnetism and spin splitting", "method": {"name": "r²SCAN", "program": "dft", "known_error": "Its classing of a given order agreed with a second analysis for all 137 antiferromagnets in our tests, so it is as sure as the calculated order and structure."}, "notes": ["The remaining notes are on the crystal's structure and ground state.", "r²SCAN can give a metal moments that are too large, or that the real one lacks, and can choose the wrong order."], "caution": "The crystal's structure or ground state is in some doubt; see the notes after the results.", "structure": {"cell": {"a": 6.183}, "sites": [["Nb", "4a", 0, 0, 0], ["Mn", "4c", 0.25, 0.25, 0.25], ["Ru", "4d", 0.75, 0.75, 0.75], ["Al", "4b", 0.5, 0.5, 0.5]], "relaxed_in": "r²SCAN", "starting_structure": "a calculated one from the Open Quantum Materials Database"}, "values": {"is_altermagnet": false, "largest_spin_moment_within_a_sphere_μB": 3.43}, "ground_state": {"method": "r²SCAN", "program": "dft", "energy_above_hull_meV_per_atom": 63, "magnetic_order": "antiferromagnetic"}, "notes_on_the_results": {"notes": ["In the calculated order, spins are opposed in 2/3 of the Mn–Mn pairs at 4.37 Å and in none at 6.18 Å. The real crystal's pattern can be another.", "It isn't an altermagnet, since a translation takes one spin's atoms to the other's, which makes the two spins' bands the same at every k-point. None of the orders that were searched is one.", "The remaining notes are on the crystal's structure and ground state.", "In its magnetic order, a distortion strains the crystal by up to 0.8%, which is averaged out in the structure that is given."]}}